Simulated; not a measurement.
{"formula": "Li2O", "space_group": "Fm-3m", "property": "the elastic constants, and the bulk, shear and Young's moduli", "method": {"name": "small strains, starting from the crystal as relaxed in r²SCAN", "program": "our DFT code", "run_in": "r²SCAN", "as_run": ["Our DFT code strained the relaxed crystal, in r²SCAN."], "in_general": "The cell is strained slightly along each independent direction, its atoms are relaxed, and the elastic constants are read from the stresses, in the ground state's own method and magnetic order. The moduli are Hill's means for a dense polycrystal at 0 K. They say how a perfect crystal gives at first, and nothing of when it yields or breaks. Our DFT code, VASP or ABINIT gives the forces and stresses, and our own scripts fit the constants to them. Outside our DFT code they also relax the atoms, and they correct VASP's stress for its cutoff."}, "notes": ["Our DFT code strained the relaxed crystal, in r²SCAN."], "structure": {"cell": {"a": 4.573}, "sites": [["Li", "8c", 0.25, 0.25, 0.25], ["O", "4a", 0, 0, 0]], "relaxed_in": "r²SCAN", "starting_structure": "a measured one from the Crystallography Open Database"}, "values": {"bulk_modulus_in_GPa": 87, "shear_modulus_in_GPa": 76, "Young's_modulus_in_GPa": 177}, "notes_on_the_results": {"notes": ["Elastic constants in GPa (atoms relaxed under strains of about 1%): C₁₁ = 219, C₁₂ = 21.3, C₄₄ = 63.7.", "A polycrystal, by Hill's mean: bulk modulus 87.2 GPa, shear modulus 76.0 GPa, Young's modulus 177 GPa, Poisson's ratio 0.16."]}, "run_times": {"this_calculation": ["Our DFT code, r²SCAN relaxation in a fixed cell for the elastic constants, 2 runs (3 atoms, 9×9×9 k-mesh): 7 s (2 steps) and 8 s (3 steps) on 4 vCPUs (Intel Xeon)."]}}